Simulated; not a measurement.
{"formula": "Cu2CdSnSe2S2", "space_group": "Fmm2", "property": "electric field gradients and quadrupole couplings", "method": {"name": "r²SCAN", "program": "dft", "known_error": "In our tests on 74 crystals, 83 quadrupole couplings of various elements lay typically 10% from the measured ones, and within 25% four times in five, though small ones can be far off."}, "notes": ["The gradients are for atoms at rest. Vzz is the tensor's principal value of largest size. A coupling is the size of eQVzz/h, for the isotope's tabulated quadrupole moment Q (Stone, IAEA, INDC(NDS)-0833, 2021).", "Spin–orbit coupling is left out, which can move the gradients at and beside Sn. In our tests it moved some heavy elements' by next to nothing, and Bi's in Bi₂Se₃ by over half.", "The remaining notes are on the crystal's structure and ground state.", "The ground state's two gaps alone don't show whether spin–orbit coupling has inverted the bands.", "r²SCAN puts Cu's and Ag's filled d levels too high, so such a compound's gap is typically 0.6 to 1.1 eV too narrow, and can close."], "values": {"sites": {"Cu": {"Vzz_1e21_V_per_m2": 1.73, "asymmetry": 0.4, "Vzz_axis": "at 86° to its shortest bond (to S)", "isotope": "63Cu", "quadrupole_coupling_size_MHz": 9.22, "highest_NQR_line_MHz": 4.73}, "Cd": {"Vzz_1e21_V_per_m2": -1.49, "asymmetry": 0.4}, "Sn": {"Vzz_1e21_V_per_m2": 2.07, "asymmetry": 0.19}, "Se": {"Vzz_1e21_V_per_m2": 25.4, "asymmetry": 0.43}, "S": {"Vzz_1e21_V_per_m2": 9.81, "asymmetry": 0.06, "isotope": "33S", "quadrupole_coupling_size_MHz": 16.5, "highest_NQR_line_MHz": 8.23}}}, "structure": {"cell": {"a": 8.08, "b": 8.071, "c": 11.194}, "sites": [["Cu", "8b", 0.25, 0.25, 0], ["Cd", "4a", 0, 0, 0.2282], ["Sn", "4a", 0, 0, 0.7345], ["Se", "8d", 0.2464, 0, 0.8776], ["S", "8c", 0, 0.2393, 0.5976]], "relaxed_in": "r²SCAN", "starting_structure": "a calculated one from the Open Quantum Materials Database"}, "ground_state": {"method": "r²SCAN", "program": "dft", "energy_above_hull_meV_per_atom": 20, "magnetic_order": "none"}, "notes_on_the_results": {"notes": ["By Löwdin's projections, Cu's d orbitals hold 9.81 electrons, and dxy + dx²−y² − (dxz + dyz)/2 − dz² is +0.01, with z along the axis of Vzz. These counts move charge from anions to cations, so they compare only between sites with like neighbours, and to about 0.03 electron. A positive imbalance makes Vzz more positive, but uneven p orbitals, which aren't counted, often outweigh it."]}, "run_times": {"this_property": ["r²SCAN single point with electric field gradients (8 atoms, 200 k-points): 18 s on 4 vCPUs (AMD EPYC).", "r²SCAN single point (8 atoms, 200 k-points): 27 s on 4 vCPUs (AMD EPYC).", "Together these used 3.0 vCPU-minutes."]}}